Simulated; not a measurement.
{"formula": "La2CuS4", "space_group": "P2_1/c", "property": "surface energy and band edges", "of": {"face": "(1 1 -1)", "termination": "S, with Cu (out of CuS) at 0.65 Å, S (out of CuS) at 1.29 Å, S at 1.40 Å, La at 1.50 Å, S at 1.76 Å, La at 1.86 Å and S at 2.30 Å beneath it as cut"}, "method": {"name": "r²SCAN on a slab, with HSE06 for the band edges that are marked so", "program": "dft", "known_error": "In our tests on ten faces, ionisation energies were on average 0.4 eV off in HSE06 and 0.8 in r²SCAN, and up to 1.1 and 1.7 too low (MgO), and seven faces' affinities 0.3 and 0.4 eV off on average, and up to 0.9 and 1.2; the surface energy is untested."}, "notes": ["The cut isn't flat, but goes round some atoms.", "The slab is bare and stoichiometric. A learned potential (PET-OMat) chose its cut and starting positions, from which r²SCAN relaxed it, with its middle held. A reconstruction may have been missed.", "The remaining notes are on the crystal's structure and ground state.", "r²SCAN puts Cu's and Ag's filled d levels too high, so such a compound's gap is typically 0.6 to 1.1 eV too narrow, and can close."], "caution": "Some of these results are doubtful; see the notes after them.", "values": {"surface_energy_J_per_m2": 0.6, "ionisation_energy_eV": 4.97, "electron_affinity_eV": 3.16, "ionisation_energy_hse06_eV": 5.42, "electron_affinity_hse06_eV": 2.92, "gap_at_face_eV": 1.81, "tensile_surface_stress_averaged_over_directions_N_per_m": 0.9, "outer_atoms_move_out_from_slab_middle_A": {"S": -0.76}}, "structure": {"cell": {"a": 7.76, "b": 7.584, "c": 10.919, "beta": 104.66}, "sites": [["La", "4e", 0.0295, 0.1251, 0.3249], ["La", "4e", 0.4404, 0.2021, 0.139], ["Cu", "4e", 0.1776, 0.6163, 0.4959], ["S", "4e", 0.0539, 0.2123, 0.5867], ["S", "4e", 0.2527, 0.605, 0.707], ["S", "4e", 0.2903, 0.0675, 0.875], ["S", "4e", 0.3897, 0.5548, 0.0259]], "relaxed_in": "r²SCAN", "starting_structure": "a measured one from the Crystallography Open Database", "slab": {"atoms": 84, "thickness_A": 15.4, "surface_cell": {"a": 10.85, "b": 11.69, "gamma": 72.2}}}, "ground_state": {"method": "r²SCAN", "program": "dft", "energy_above_hull_meV_per_atom": 1, "magnetic_order": "none"}, "notes_on_the_results": {"notes": ["Relaxing forms new S–S bonds of 2.16 Å in place of severed ones.", "It moves S atoms by up to 2.0 Å, so the values are of a face that has rearranged, and may no longer end as it was cut.", "The cut breaks 14.9 La–S (2.93 to 3.55 Å), 1.7 Cu–S (2.24 Å) and 1.7 S–S (2.11 Å) bonds per nm², besides 3.3 La–Cu (3.29 to 3.47 Å), 1.7 Cu–S (2.96 Å) and 1.7 La–S (3.73 Å) contacts, for the two new faces together.", "The remaining notes are on the crystal's structure and ground state.", "Learned potentials relaxed some other structures of this formula and put them higher, and DFT didn't calculate them, so one may still be lower."]}, "run_times": {"this_property": ["The learned potential PET-OMat, first guess at the structure, which DFT may not use (28 atoms): 13 s on 4 vCPUs (Intel Xeon).", "The learned potential PET-OMat, screening and relaxations of candidate slabs, 3 runs (at most 128 atoms): from 56 s (1 face) to 8.9 min (15 faces) on 16 vCPUs (Intel Xeon), summing to 12 min.", "r²SCAN relaxation in a fixed cell, 11 runs (cell with vacuum): from 37 s (28 atoms, 9 k-points, 7 steps) to 3.6 min (84 atoms, 20 k-points, 7 steps) on 16 vCPUs (AMD EPYC), summing to 14 min.", "r²SCAN single point, 11 runs: from 17 s (28 atoms, 9 k-points, cell with vacuum) to 2.7 min (84 atoms, 35 k-points, cell with vacuum) on 16 vCPUs (AMD EPYC), summing to 10 min.", "r²SCAN single point, 5 runs (28 atoms): from 23 s (3×3×3 k-mesh) to 49 s (9 k-points, cell with vacuum) on 4 vCPUs (AMD EPYC), summing to 2.8 min.", "r²SCAN single point with band energies, 3 runs (cell with vacuum): from 88 s (56 atoms, 9 k-points, bands at 16 k-points) to 2.5 min (84 atoms, 4 k-points, bands at 14 k-points) on 16 vCPUs (AMD EPYC), summing to 6.2 min.", "r²SCAN single point with band energies, 2 runs (28 atoms, bands at 1 k-point): 19 s (12 k-points) and 23 s (18 k-points) on 4 vCPUs (AMD EPYC).", "HSE06 single point with band energies (28 atoms, 18 k-points, bands at 3 k-points): 35 s on 32 vCPUs (AMD EPYC).", "HSE06 single point, 3 runs (4 k-points, cell with vacuum): from 42 s (28 atoms) to 3.7 min (56 atoms) on 16 vCPUs (AMD EPYC), summing to 5.2 min.", "Together these used 13 vCPU-hours.", "These runs were for 5 cuts of its faces together."]}}